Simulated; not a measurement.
{"formula": "Sc2AsP", "space_group": "P6_3/mmc", "property": "plasma frequency and Fermi velocity", "method": {"name": "r²SCAN", "program": "The DFT code and BoltzTraP2 26.3.1", "known_error": "In our tests on 28 metals, its plasma frequencies missed the measured ones by 13% in the median and were mostly too high, most of all in the magnets Fe and FeSn, at 1.7 and 2.6 times the measured."}, "notes": ["BoltzTraP2 interpolated the bands from 1736 irreducible k-points. The sums over the Fermi surface are at 300 K, without spin–orbit coupling. The plasma frequency is Drude's, unscreened. All electrons are taken to have one mean free path λ, which isn't calculated. Correlations that make electrons heavier are left out."], "caution": "The crystal's structure or ground state is in some doubt; see the notes after the results.", "values": {"plasma_frequency_eV": 2.35, "rms_fermi_velocity_1e5_m_per_s": 5.84, "resistivity_times_mean_free_path_1e-16_ohm_m2": 53.6, "lowest_plasma_frequency_eV": 2.08, "highest_plasma_frequency_eV": 2.48, "resistivity_times_mean_free_path_along_best_axis_1e-16_ohm_m2": 48.3, "resistivity_times_mean_free_path_along_worst_axis_1e-16_ohm_m2": 68.7}, "structure": {"cell": {"a": 3.804, "c": 12.723}, "sites": [["Sc", "4f", "1/3", "2/3", 0.6184], ["As", "2c", "1/3", "2/3", 0.25], ["P", "2a", 0, 0, 0]], "relaxed_in": "r²SCAN", "starting_structure": "a calculated one from the Alexandria database"}, "ground_state": {"method": "r²SCAN", "program": "dft", "energy_above_hull_meV_per_atom": 37, "magnetic_order": "none"}, "notes_on_the_results": {"notes": ["The plasma frequency is 2.48 eV in the ab plane and 2.08 along c, with a root mean square of 2.35. On their own k-mesh, these sums have 0.12 states per eV and atom at the Fermi level.", "The resistivity times λ is 48.3 × 10⁻¹⁶ Ω m² in the ab plane and 68.7 along c, with a harmonic mean of 53.6.", "The remaining notes are on the crystal's structure and ground state.", "Another structure of this formula, one from Alexandria in space group R-3m, lies 34 meV per atom below the crystal."]}, "run_times": {"this_property": ["r²SCAN single point with band energies, 2 runs (8 atoms, 300 k-points): 10 s (bands at 57 k-points) and 14 s (bands at 132 k-points) on 4 vCPUs (Intel Xeon).", "r²SCAN single point with band energies, 7 runs (8 atoms, 300 k-points): from 4 s (bands at 320 k-points) to 36 s (bands at 1,736 k-points) on 16 vCPUs, summing to 93 s.", "BoltzTraP2, band interpolation and Boltzmann transport, 5 runs (8 atoms, 6 bands): from 4 s (57 irreducible k-points) to 22 s (1,736 irreducible k-points) on 4 vCPUs (AMD EPYC), summing to 41 s.", "Together these used 29 vCPU-minutes."]}}